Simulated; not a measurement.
{"formula": "ZnHfO3", "space_group": "R-3c", "property": "band gap", "method": {"name": "HSE06, without phonons or spin–orbit coupling, but for the values that name the coupling", "program": "dft"}, "notes": ["HSE06's band edges were sought on its k-mesh, at points where the ground state's bands lie at or near their edges, and where its own levels pointed to a narrower gap. So a place that symmetry doesn't fix is usually taken from those bands, and is only rough.", "The change that spin–orbit coupling makes to the gap is from HSE06 made self-consistent with it.", "Coordinates of k are in the reciprocal axes of the conventional cell."], "structure": {"cell": {"a": 5.321, "c": 14.444}, "sites": [["Zn", "6a", 0, 0, 0.25], ["Hf", "6b", 0, 0, 0], ["O", "18e", 0.3599, 0, 0.25]], "relaxed_in": "r²SCAN", "starting_structure": "a calculated one from the Open Quantum Materials Database"}, "values": {"band_gap_eV": 5.25, "gap_type": "indirect, but nearly direct", "valence_top_at": "near k = (0, 0.04, 0.48)", "conduction_bottom_at": "Γ", "least_direct_gap_eV": 5.27, "least_direct_gap_at": "Γ", "band_gap_with_spin_orbit_eV": 5.24, "gap_type_with_spin_orbit": "direct, or nearly so", "least_direct_gap_with_spin_orbit_eV": 5.24}, "ground_state": {"method": "r²SCAN", "program": "dft", "energy_above_hull_meV_per_atom": 79, "band_gap_eV": 4.12, "band_gap_with_spin_orbit_eV": 4.11, "magnetic_order": "none"}, "notes_on_the_results": {"notes": ["At their nearest, the two edges' k-points lie 0.21 Å⁻¹ apart."], "on_the_method": {"known_error": "In our tests on crystals other than halides to which it gave 4 to 6 eV, HSE06 missed 14 measured band gaps by 0.4 eV on average, nearly always too narrow, and 28 edges of absorption by as much, either way."}}, "run_times": {"this_property": ["HSE06 single point with band energies, 2 runs (10 atoms, 50 k-points): 7 s (bands at 3 k-points) and 10 s (bands at 1 k-point) on 16 vCPUs (AMD EPYC).", "HSE06+SOC single point with band energies (10 atoms, 50 k-points, bands at 1 k-point): 70 s on 16 vCPUs (Intel Xeon).", "Together these used 23 vCPU-minutes."]}}